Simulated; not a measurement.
{"material": "amorphous SiO₂/largely crystalline HfO₂ with an oxide layer of 75% Ca and 25% W", "family": "dipole layers between amorphous silica and largely crystalline hafnia", "design": {"dopant": "W", "codopant": "Ca", "share": 75}, "added_cations_1e14_per_cm2": {"Ca": 5.44, "W": 1.81}, "method": "Learned potentials made this structure. NEP89 quenched the two films, and PET-MAD relaxed them, and then, with every mass set to 25 u, melted the middle of the stack at 5000 K, held it at 3200 K for 4.5 ps, cooled it to 1400 K in 9 ps and then to 100 K, and relaxed it. r²SCAN at 500 eV (PAW, Γ point, dipole correction) then relaxed it for up to 12 steps, towards 0.12 eV/Å. Atoms tagged 0 stayed where the potentials put them, and those tagged 2 moved as one body. The undoped stacks' and crystalline oxides' values were calculated beforehand in the DFT code, with the same PAW files. A threshold shift is the vacuum step of a blank, which is the same stack with a layer of HfO₂, less this stack's.", "check_against_measurements": "This method missed its check: for six elements, differences between mean shifts were 0.32 V off, where 0.25 was allowed and predicting no change gives 0.44. That supports a large change's direction, and not its size. The other quantities are unchecked. No measured shift was compared for Ca. No measured shift was compared for W.", "limits": "There is no silicon channel, gate metal or fixed charge, and the layer was put at the interface by hand. The potentials have no explicit long-range electrostatics. PET-MAD's energies favour large dipoles more than r²SCAN's do, so it probably exaggerates differences between layers. The slab's free faces can set its gap. The melt's height is fixed by an assumed volume for each oxide, which the added thickness mostly repeats.", "note": "This is one small glass. Its step scatters from glass to glass by 0.6 to 1.2 V, depending on the layer, so only the mean of many is a prediction. A state's shares are as the DFT code divides it among the atoms, and another division would give other shares.", "zero_of_the_shifts": "The blank only adds HfO₂ to HfO₂, which should shift nothing, yet its vacuum step lies 0.26 ± 0.05 V from that of the stack with no layer, for an unknown cause. So the zero of these shifts is unsure by about that much, and those from the blank were mostly more negative than the measured ones.", "threshold_shift_of_all_cells_V": {"mean": -0.67, "standard_error": 0.084, "cells": 128, "mean_from_the_stack_with_no_layer": -0.406}, "r2SCAN": {"vacuum_step_hafnia_less_silica_eV": -0.772, "slab_gap_eV": 3.262, "highest_filled_state_shares": {"O": 0.93, "Si": 0.01, "Hf": 0.03, "W": 0.0, "Ca": 0.02}, "lowest_empty_state_shares": {"O": 0.37, "Si": 0.01, "Hf": 0.03, "W": 0.58, "Ca": 0.01}, "threshold_shift_V": -0.235, "largest_force_left_eV_per_angstrom": 0.114, "dopants": {"Ca": {"effective_coordination_number": 4.58, "oxygen_bond_angstrom": 2.329, "share_of_its_oxygens_on_Si": 0.36, "share_of_its_oxygens_on_Hf": 0.56}, "W": {"effective_coordination_number": 4.36, "oxygen_bond_angstrom": 1.824, "share_of_its_oxygens_on_Si": 0.2, "share_of_its_oxygens_on_Hf": 0.3}}, "Si_O_Si_bridges": 43, "oxygens_on_one_Si": 10, "O_O_bonds": 0}, "structure_from_the_learned_potentials": {"cell_angstrom": [10.5, 10.5, 29.0], "elements": "O Si O Si O O O O O O Si O Si O O O O Si O Si O O O Si O O Si O O O O Si Si Si O O Si O Si O O O O O O O Si Si Si O Si O Si Si O Si O O O O Si O Si Si O O O O O O Si O O Hf O O Hf Hf Hf Hf O Hf O O Hf O Hf Hf Hf Hf O Hf O O O Hf O O Hf Hf O O O O O O O O O O O Hf Hf O O O O O Hf O Hf Hf O Hf Hf O O O Hf O O O O O O O Hf O O O O O O O O W O O Ca Ca O O Ca O Ca O O O W O Ca Ca O O", "tags": "01110011101001001010010001100110000011100011000111010000011110111111101121121222211212222111122112211222212212121121222121121112222112111112121111111111111111111111", "positions_angstrom": [[3.092, 1.121, 7.505], [9.805, 8.345, 11.522], [5.512, 5.955, 9.251], [6.969, 8.278, 11.029], [2.183, 6.984, 5.713], [3.866, 6.94, 7.754], [1.703, 2.392, 9.27], [9.879, 7.994, 9.937], [3.071, 9.93, 11.909], [9.058, 6.115, 8.423], [1.696, 10.339, 11.235], [5.565, 9.463, 7.346], [1.804, 0.98, 8.47], [0.423, 5.659, 10.258], [3.583, 2.873, 5.691], [0.832, 9.074, 6.352], [9.885, 3.068, 10.171], [8.568, 6.41, 6.912], [1.915, 10.306, 9.58], [7.041, 9.083, 7.908], [3.903, 4.361, 7.988], [9.994, 7.053, 12.495], [1.005, 6.893, 8.025], [4.42, 4.039, 6.473], [9.868, 6.897, 6.023], [6.725, 0.476, 12.571], [7.573, 1.823, 12.193], [9.535, 0.22, 5.344], [8.294, 2.97, 7.973], [1.356, 7.893, 14.182], [7.724, 1.802, 10.521], [8.001, 0.454, 5.877], [0.483, 0.132, 6.079], [3.167, 1.306, 5.899], [6.786, 10.088, 5.139], [8.024, 4.979, 6.29], [1.767, 5.333, 11.062], [7.299, 6.695, 10.971], [5.122, 3.383, 12.107], [7.524, 7.674, 7.154], [7.779, 2.079, 5.698], [0.487, 0.898, 7.525], [6.953, 8.982, 9.521], [4.244, 3.663, 13.508], [7.997, 10.326, 7.406], [5.934, 3.531, 6.68], [3.774, 6.914, 6.11], [8.355, 3.025, 9.62], [0.867, 2.617, 10.628], [0.541, 9.324, 11.715], [7.532, 3.424, 6.622], [5.303, 4.882, 11.483], [3.947, 5.738, 8.861], [5.308, 9.598, 5.749], [4.627, 8.132, 5.398], [0.841, 7.464, 6.501], [4.285, 0.281, 5.332], [6.663, 3.111, 12.582], [5.307, 8.791, 19.968], [8.304, 8.914, 11.804], [0.276, 8.824, 15.06], [4.343, 5.45, 5.645], [10.361, 6.676, 9.157], [6.429, 5.433, 10.464], [7.512, 4.329, 10.035], [1.976, 6.161, 12.449], [1.583, 3.793, 11.538], [2.982, 5.748, 10.117], [8.835, 1.794, 13.172], [1.712, 0.873, 5.267], [0.723, 6.596, 13.437], [1.117, 9.458, 16.254], [3.756, 3.15, 21.855], [3.413, 5.485, 17.416], [5.506, 3.175, 18.476], [8.956, 8.396, 23.809], [7.94, 7.877, 16.804], [10.253, 3.145, 23.437], [2.342, 8.398, 22.336], [5.005, 3.146, 23.439], [6.476, 10.146, 22.047], [10.192, 5.729, 16.443], [7.26, 8.669, 15.133], [9.005, 6.644, 21.851], [3.689, 10.276, 19.677], [8.956, 1.398, 23.809], [10.253, 6.645, 23.437], [10.254, 10.144, 23.438], [7.59, 1.395, 22.334], [0.978, 3.887, 18.584], [7.947, 8.38, 20.321], [8.76, 3.024, 19.656], [9.92, 4.951, 19.274], [9.005, 10.144, 21.852], [3.707, 8.398, 23.813], [8.666, 6.595, 19.68], [2.766, 10.21, 17.908], [3.706, 4.902, 23.813], [2.34, 4.898, 22.338], [4.275, 7.171, 19.874], [9.649, 7.413, 18.134], [0.897, 4.896, 23.86], [3.706, 1.399, 23.812], [8.956, 4.897, 23.81], [1.228, 6.647, 22.048], [9.889, 9.794, 14.174], [9.006, 3.146, 21.851], [6.15, 8.395, 23.857], [2.872, 1.537, 20.176], [6.478, 3.145, 22.048], [2.343, 4.619, 20.146], [5.004, 10.145, 23.438], [7.948, 10.272, 14.134], [2.618, 8.43, 20.209], [6.149, 1.395, 23.86], [5.313, 5.609, 16.611], [1.227, 3.146, 22.05], [1.228, 10.148, 22.049], [7.591, 4.895, 22.334], [7.976, 3.194, 17.823], [2.34, 1.397, 22.338], [6.983, 10.012, 19.613], [4.723, 5.315, 19.196], [7.59, 8.396, 22.334], [6.659, 4.772, 17.994], [0.131, 3.78, 16.619], [7.039, 6.798, 18.426], [3.756, 10.147, 21.854], [5.004, 6.645, 23.438], [6.476, 6.645, 22.047], [3.756, 6.648, 21.853], [0.033, 2.337, 19.254], [5.345, 0.607, 19.068], [0.898, 8.396, 23.861], [2.896, 3.534, 17.918], [7.734, 1.345, 20.186], [3.924, 3.281, 19.679], [7.54, 4.813, 20.082], [7.544, 9.595, 17.808], [0.898, 1.395, 23.861], [1.839, 1.339, 15.126], [6.149, 4.894, 23.859], [5.588, 8.589, 11.726], [3.539, 7.364, 18.04], [0.354, 5.381, 14.438], [5.074, 4.807, 14.852], [9.779, 7.663, 15.657], [4.253, 1.275, 16.271], [6.275, 1.486, 17.144], [1.924, 3.419, 14.351], [8.208, 5.623, 16.526], [4.479, 2.284, 11.202], [5.011, 0.194, 10.992], [1.413, 5.919, 17.527], [3.9, 8.195, 13.169], [6.415, 3.723, 15.329], [5.458, 6.211, 13.919], [3.599, 9.478, 14.992], [2.876, 0.199, 16.038], [7.738, 0.998, 15.566], [8.656, 2.932, 15.345], [1.395, 8.245, 18.176], [1.045, 1.314, 11.558], [3.247, 4.939, 15.435]]}, "structure_after_r2SCAN": {"cell_angstrom": [10.5, 10.5, 29.0], "elements": "O Si O Si O O O O O O Si O Si O O O O Si O Si O O O Si O O Si O O O O Si Si Si O O Si O Si O O O O O O O Si Si Si O Si O Si Si O Si O O O O Si O Si Si O O O O O O Si O O Hf O O Hf Hf Hf Hf O Hf O O Hf O Hf Hf Hf Hf O Hf O O O Hf O O Hf Hf O O O O O O O O O O O Hf Hf O O O O O Hf O Hf Hf O Hf Hf O O O Hf O O O O O O O Hf O O O O O O O O W O O Ca Ca O O Ca O Ca O O O W O Ca Ca O O", "tags": "01110011101001001010010001100110000011100011000111010000011110111111101121121222211212222111122112211222212212121121222121121112222112111112121111111111111111111111", "positions_angstrom": [[3.092, 1.121, 7.505], [9.801, 8.415, 11.49], [5.511, 5.966, 9.241], [6.975, 8.363, 11.036], [2.183, 6.984, 5.713], [3.866, 6.94, 7.754], [1.703, 2.404, 9.256], [9.872, 8.034, 9.911], [3.074, 10.035, 11.939], [9.058, 6.115, 8.423], [1.701, 10.393, 11.236], [5.565, 9.463, 7.346], [1.804, 0.98, 8.47], [0.413, 5.712, 10.277], [3.583, 2.873, 5.691], [0.832, 9.074, 6.352], [9.893, 3.119, 10.144], [8.568, 6.41, 6.912], [1.937, 10.323, 9.586], [7.041, 9.083, 7.908], [3.903, 4.361, 7.988], [9.994, 7.155, 12.505], [1.005, 6.893, 8.025], [4.42, 4.039, 6.473], [9.868, 6.897, 6.023], [6.763, 0.617, 12.646], [7.59, 1.961, 12.211], [9.535, 0.22, 5.344], [8.294, 2.97, 7.973], [1.409, 8.059, 14.132], [7.704, 1.893, 10.541], [8.001, 0.454, 5.877], [0.483, 0.132, 6.079], [3.167, 1.306, 5.899], [6.786, 10.088, 5.139], [8.024, 4.979, 6.29], [1.758, 5.377, 11.07], [7.286, 6.774, 10.98], [5.126, 3.518, 12.18], [7.524, 7.674, 7.154], [7.779, 2.079, 5.698], [0.487, 0.898, 7.525], [6.97, 9.01, 9.51], [4.296, 3.865, 13.592], [7.997, 10.326, 7.406], [5.934, 3.531, 6.68], [3.774, 6.914, 6.11], [8.357, 3.085, 9.618], [0.87, 2.658, 10.614], [0.554, 9.366, 11.685], [7.532, 3.424, 6.622], [5.32, 4.988, 11.507], [3.947, 5.738, 8.861], [5.308, 9.598, 5.749], [4.627, 8.132, 5.398], [0.841, 7.464, 6.501], [4.285, 0.281, 5.332], [6.673, 3.235, 12.609], [5.408, 9.092, 20.005], [8.318, 9.007, 11.775], [0.386, 9.03, 15.046], [4.343, 5.45, 5.645], [10.353, 6.702, 9.155], [6.44, 5.501, 10.465], [7.526, 4.402, 10.024], [1.966, 6.216, 12.452], [1.579, 3.836, 11.523], [2.978, 5.752, 10.113], [8.879, 1.97, 13.153], [1.712, 0.873, 5.267], [0.745, 6.744, 13.435], [1.261, 9.646, 16.226], [3.868, 3.47, 21.889], [3.5, 5.791, 17.435], [5.599, 3.473, 18.5], [9.068, 8.716, 23.843], [8.034, 8.175, 16.86], [10.365, 3.465, 23.471], [2.454, 8.718, 22.37], [5.117, 3.466, 23.473], [6.589, 10.466, 22.081], [10.268, 5.998, 16.512], [7.355, 8.942, 15.186], [9.117, 6.965, 21.886], [3.78, 10.587, 19.703], [9.068, 1.718, 23.843], [10.365, 6.965, 23.471], [10.366, 10.465, 23.472], [7.702, 1.716, 22.368], [1.076, 4.178, 18.651], [8.044, 8.691, 20.355], [8.853, 3.323, 19.686], [10.008, 5.245, 19.296], [9.117, 10.464, 21.886], [3.819, 8.718, 23.847], [8.749, 6.907, 19.721], [2.856, 10.503, 17.925], [3.819, 5.222, 23.847], [2.453, 5.219, 22.372], [4.371, 7.482, 19.899], [9.736, 7.698, 18.174], [1.009, 5.216, 23.894], [3.819, 1.719, 23.846], [9.069, 5.217, 23.844], [1.34, 6.968, 22.082], [10.0, 10.02, 14.183], [9.119, 3.466, 21.885], [6.262, 8.715, 23.891], [2.976, 1.848, 20.207], [6.59, 3.465, 22.082], [2.44, 4.931, 20.188], [5.116, 10.465, 23.472], [8.065, 10.522, 14.188], [2.718, 8.742, 20.234], [6.261, 1.715, 23.894], [5.408, 5.849, 16.631], [1.34, 3.466, 22.084], [1.34, 10.468, 22.083], [7.703, 5.216, 22.368], [8.067, 3.481, 17.855], [2.452, 1.717, 22.372], [7.075, 10.32, 19.646], [4.81, 5.619, 19.226], [7.702, 8.716, 22.368], [6.754, 5.075, 18.042], [0.243, 4.052, 16.673], [7.114, 7.115, 18.472], [3.868, 10.467, 21.888], [5.116, 6.965, 23.472], [6.589, 6.965, 22.081], [3.868, 6.969, 21.887], [0.116, 2.619, 19.278], [5.434, 0.899, 19.087], [1.011, 8.716, 23.895], [2.996, 3.85, 17.961], [7.823, 1.656, 20.221], [4.03, 3.596, 19.713], [7.636, 5.122, 20.114], [7.666, 9.904, 17.854], [1.011, 1.715, 23.895], [1.912, 1.574, 15.184], [6.261, 5.215, 23.893], [5.6, 8.715, 11.723], [3.648, 7.668, 18.062], [0.385, 5.588, 14.503], [5.163, 5.051, 14.871], [9.871, 7.909, 15.689], [4.366, 1.52, 16.261], [6.376, 1.784, 17.172], [1.982, 3.676, 14.501], [8.285, 5.894, 16.609], [4.441, 2.414, 11.312], [5.013, 0.336, 11.091], [1.502, 6.214, 17.571], [3.956, 8.353, 13.231], [6.509, 3.969, 15.325], [5.562, 6.432, 13.912], [3.695, 9.717, 14.995], [2.986, 0.442, 16.054], [7.86, 1.26, 15.608], [8.753, 3.208, 15.4], [1.485, 8.539, 18.207], [1.018, 1.349, 11.531], [3.333, 5.258, 15.453]]}, "run_times": ["melt and quench of 2 cells with the learned potential PET-MAD, 64 runs (164 atoms): 2,000 to 4,723 s each on 4 vCPUs (AMD EPYC, Intel Xeon).", "r²SCAN relaxation, 128 runs (164 atoms): 108 to 701 s each on 16 vCPUs (AMD EPYC, Intel Xeon).", "HSE06 single point, 4 runs (164 atoms): 412 to 460 s each on 16 vCPUs (AMD EPYC)."]}